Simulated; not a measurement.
{"formula": "MoNi2Pt9", "space_group": "P4/mmm", "property": "relaxed structure and formation energy", "method": {"name": "r²SCAN", "program": "our DFT code", "known_error": "On magnetic metals in our tests, it missed measured formation enthalpies by 0.08 eV per atom and volumes by 2% on average. Its competing phases and elements may have used any of our builds. Put on one zero, their energies agreed within 0.13 meV per atom in nine of ten, but about one magnetic run in fifty ended in another state."}, "notes": ["A learned potential took the relaxation's first steps, and DFT finished it. No distortion of lower symmetry was looked for, except any that an order of spins or orbitals brings, so the crystal may be unstable against one.", "The values with spin–orbit coupling rest on a further run, with no atom moved and the spins started along c. All the others leave it out. In our tests on six compounds, our DFT code and VASP differed by 0.01 eV per atom on average in the coupling's effect on the formation energy.", "The hull is built from a list of measured and predicted phases of these elements, in the same method. Most of those were relaxed by a learned potential and then loosely by DFT, which in a few left the potential's cell as it was.", "In our tests the cohesive energies of 22 transition metals missed by 0.4 eV per atom on average, and a compound carries its elements' errors in proportion.", "The states at the Fermi level are averaged over about 0.1 eV.", "A label such as Pt1 counts that element's sites, in the structure's order.", "The formation energy is relative to bcc Mo, ferromagnetic fcc Ni and fcc Pt.", "Our list of phases has no other structure of this formula, so none was compared.", "r²SCAN can give a metal moments that are too large, or that the real one lacks, and can choose the wrong order."], "caution": "Some of these results are doubtful; see the notes after them.", "structure": {"cell": {"a": 3.889, "c": 11.646}, "sites": [["Mo", "1a", 0, 0, 0], ["Ni", "2g", 0, 0, 0.3397], ["Pt", "1c", 0.5, 0.5, 0], ["Pt", "2e", 0, 0.5, 0.5], ["Pt", "2h", 0.5, 0.5, 0.3345], ["Pt", "4i", 0, 0.5, 0.1672]], "relaxed_in": "r²SCAN", "before_relaxation": {"source": "a calculated one from the Alexandria database", "space_group": "P4/mmm", "cell": {"a": 3.921, "c": 11.701}, "sites": [["Mo", "1a", 0, 0, 0], ["Ni", "2g", 0, 0, 0.3398], ["Pt", "1c", 0.5, 0.5, 0], ["Pt", "2e", 0, 0.5, 0.5], ["Pt", "2h", 0.5, 0.5, 0.3345], ["Pt", "4i", 0, 0.5, 0.1674]]}}, "values": {"formation_energy_eV_per_atom": -0.156, "energy_above_hull_meV_per_atom": 30, "cohesive_energy_eV_per_atom": 5.66, "band_gap_eV": 0.0, "states_at_fermi_level_per_eV_per_atom": 0.95, "unenhanced_sommerfeld_coefficient_mJ_per_K2_per_mol_of_atoms": 2.23, "density_g_per_cm3": 18.56, "volume_Å3_per_atom": 14.68, "magnetic_order": "ferromagnetic", "kind_of_order_is_decided_in_this_method": false, "net_moment_μB_per_formula_unit": 4.39, "formation_energy_with_spin_orbit_eV_per_atom": -0.142, "band_gap_with_spin_orbit_eV": 0.0, "states_at_fermi_level_with_spin_orbit_per_eV_per_atom": 1.01, "dimensions_of_bonding": 3, "is_polar": false, "nearest_neighbours_Å": {"Ni–Pt": 2.7, "Pt–Pt": 2.74, "Mo–Pt": 2.75}, "neighbours": {"Mo": "12 Pt at 2.75 Å [cuboctahedron]", "Ni": "12 Pt (4 at 2.70, 4 at 2.75 and 4 at 2.80 Å) [cuboctahedron]", "Pt1": "4 Mo at 2.75 Å and 8 Pt at 2.75 Å [cuboctahedron]", "Pt2": "4 Ni at 2.70 Å and 8 Pt (4 at 2.74 and 4 at 2.75 Å) [cuboctahedron]", "Pt3": "8 Pt (4 at 2.74 and 4 at 2.75 Å) and 4 Ni at 2.75 Å [cuboctahedron]", "Pt4": "8 Pt at 2.75 Å, 2 Mo at 2.75 Å and 2 Ni at 2.80 Å [cuboctahedron]"}, "shortest_distances_of_other_pairs_Å": {"Ni–Ni": 3.73, "Mo–Mo": 3.89, "Mo–Ni": 3.96}, "lowest_mixture_of_other_formulas": [{"formula": "NiPt2", "space_group": "I4/mmm", "share_of_atoms": 0.5, "formation_energy_eV_per_atom": -0.125, "structure_is_from": "Alexandria"}, {"formula": "MoPt4", "space_group": "I4/m", "share_of_atoms": 0.312, "formation_energy_eV_per_atom": -0.279, "structure_is_by_analogy": true}, {"formula": "MoPt8", "space_group": "I4/mmm", "share_of_atoms": 0.188, "formation_energy_eV_per_atom": -0.194, "structure_is_from": "Alexandria"}], "energy_above_that_mixture_meV_per_atom": 30}, "notes_on_the_results": {"notes": ["Opposed spins lay about as low or lower in the rougher runs, and that order may not have been relaxed in the structure by which parallel spins then gained, so the kind of order isn't decided.", "A distortion to a lower symmetry shifts atoms by up to 0.03 Å, which is averaged out in the structure that is given."]}, "run_times": {"relaxation_and_ground_state": ["The learned potential PET-OMat, first guess at the structure, which DFT may not use (12 atoms): 9 s on 4 vCPUs (AMD EPYC).", "Our DFT code, r²SCAN single point, 8 runs (12 atoms): from 15 s (50 k-points, spin-polarised) to 59 s (243 k-points, spin-polarised, light settings) on 4 vCPUs, summing to 4.2 min.", "Our DFT code, r²SCAN single point, 18 runs (spin-polarised): from 15 s (24 atoms, 100 k-points, light settings) to 3.8 min (48 atoms, 192 k-points) on 16 vCPUs, summing to 17 min.", "Our DFT code, r²SCAN relaxation (12 atoms, 256 k-points, spin-polarised, 5 steps): 91 s on 16 vCPUs (AMD EPYC).", "Our DFT code, r²SCAN single point (12 atoms, 256 k-points, spin-polarised, light settings): 87 s on 4 vCPUs (Intel Xeon).", "Our DFT code, r²SCAN single point (48 atoms, 64 k-points, spin-polarised, light settings): 5.1 min on 16 vCPUs (AMD EPYC).", "Our DFT code, r²SCAN relaxation, 4 runs (spin-polarised): from 35 s (12 atoms, 486 k-points, 4 steps) to 8.6 min (48 atoms, 192 k-points, 4 steps) on 16 vCPUs (AMD EPYC), summing to 16 min.", "Our DFT code, r²SCAN single point with band energies (12 atoms, 486 k-points, bands at 213 k-points, spin-polarised): 37 s on 16 vCPUs (AMD EPYC).", "Our DFT code, r²SCAN single point with density of states (12 atoms, 128 k-points, 1,024-point k-mesh for the density of states, spin-polarised): 21 s on 16 vCPUs (AMD EPYC).", "Our DFT code, r²SCAN+SOC single point with density of states (12 atoms, 128 k-points, 1,024-point k-mesh for the density of states): 69 s on 16 vCPUs (AMD EPYC).", "Together these used 11 vCPU-hours."]}}